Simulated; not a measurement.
{"formula": "MgIr2B2", "space_group": "Fddd", "property": "optical response and colour of a metal", "method": {"name": "r²SCAN", "program": "dft", "known_error": "In our tests on 21 metals, its reflectance near 633 nm missed the measured one by 4 percentage points in the median, but by 19 to 28 in copper, TiN and AuAl₂, and in an earlier test by 38 in VN."}, "notes": ["The spectrum is that of independent particles, without local fields or spin–orbit coupling. The free electrons' damping isn't calculated, but taken as 0.1 eV. The transitions between bands are smeared by 0.1 eV, and their lifetimes, which would smooth peaks and dips, are left out.", "A reflectance is a flat surface's at normal incidence, and the colour is that of its mirror reflection in daylight. They and ε are means over polarisations. The film is free-standing and has that mean ε, and the sunlight is AM1.5G. The sphere is far smaller than the wavelength, and a value for a range is a mean over photon energy. The dip is the lowest clear local minimum from 390 to 750 nm, and its place is only rough.", "The lowest plasmon is taken as the first energy at which ε₁ rises through zero with an ε₂ under 2, or under 5 if that zero is sharp. The strongest peak of energy loss can lie far higher. Over 8 eV ε₁ often grazes zero, so the plasmon can be many eV wide, and another zero could have counted. Its energy hasn't been tested against measurement."], "values": {"unscreened_plasma_energy_of_free_electrons_eV": 2.15, "least_unscreened_plasma_energy_over_polarisations_eV": 1.1, "polarisation_of_plasmon_and_onset": "along b", "lowest_plasmon_eV": 19.7, "interband_onset_eV": null, "reflectance_percent": {"450 nm": 33, "550 nm": 45, "633 nm": 48, "650 nm": 49}, "permittivity_at_633_nm": {"ε1": 2.9, "ε2": 19}, "dip_in_reflectance": {"wavelength_nm": 460, "reflectance_percent": 32}, "interband_ε2": {"0.5 eV": 76, "0.75 eV": 17, "1 eV": 8.0, "1.25 eV": 8.8, "1.5 eV": 14, "2 eV": 17, "3 eV": 9.4, "5 eV": 9.7}, "colour_CIELAB": {"L*": 72, "a*": 0, "b*": 13, "C*": 13}, "sunlight_absorbed_by_an_opaque_piece_percent": 54, "daylight_through_a_10_nm_film_percent": 33, "width_of_hyperbolic_range_eV": 0.45, "absorption_of_a_small_sphere_in_water_um2_per_um3": {"400 to 700 nm": 14, "700 to 1350 nm": 6.6}, "mean_interband_ε2_from_800_to_2500_nm": 18}, "structure": {"origin_choice": 2, "cell": {"a": 5.241, "b": 9.266, "c": 11.28}, "sites": [["Mg", "8a", 0.125, 0.125, 0.125], ["Ir", "16g", 0.125, 0.125, 0.5009], ["B", "16f", 0.125, 0.4488, 0.125]], "relaxed_in": "r²SCAN", "starting_structure": "a calculated one, made by putting other elements into a structure from the Materials Project or the Crystallography Open Database and relaxing it with the learned potential PET-OMat"}, "ground_state": {"method": "r²SCAN", "program": "dft", "energy_above_hull_meV_per_atom": 0, "magnetic_order": "none"}, "notes_on_the_results": {"notes": ["The free electrons' plasma energy is 2.15 eV (1.1 along a, 3.0 along b and 1.8 along c). The plasmon is given for light polarised along b, where the crystal conducts best. That polarisation's ε₁ first rises through zero at 1.33 eV, but with an ε₂ of 6.0 that is too damped to count as a plasmon. The lowest zero that is sharp, or has little loss, is the plasmon at 19.70 eV.", "Up to 8 eV, the mean ε₂ of the transitions between bands has local peaks of 22 at 1.8 eV and 11 at 4.4 eV. For light polarised along b, the ε₂ of the transitions between bands is already over 1 at 0.3 eV, the lowest energy that is looked at, so no onset is given. A clear window, in which it stays under 1 just above the plasmon, is looked for only where the plasmon lies under 5 eV.", "At 633 nm, by axis, ε is 6.0 + 21i along a, 4.8 + 8.9i along b and −2.1 + 26i along c. Depending on the polarisation, it reflects 51% along a, 34% along b and 59% along c, a contrast of 25 points.", "Between 0.5 and 5 eV, a small sphere of it in water absorbs with its most prominent peak at 2.48 eV, where its cross-section for each volume is 20 μm² per μm³ and ε is −0.54 + 10i for the polarisation that absorbs most. By 5 eV that cross-section has risen further, to 45. The sphere's plasmon needs ε₁ near −3.5 and a small ε₂.", "From 0.75 eV to 1.20 eV the crystal is hyperbolic: ε₁ is negative for one polarisation and positive for another, and in both larger in size than ε₂. The loss matters least at 0.98 eV, where ε is 14 + 5.0i along a, −19 + 6.9i along b and 2.8 + 14i along c. Its lower end is set by the positive ε₁, and just beyond it ε is 6.9 + 7.1i along a. Its upper end is set by the negative ε₁, and just beyond it ε is −4.4 + 4.8i along b."]}, "run_times": {"this_property": ["r²SCAN single point with independent-particle optics (10 atoms, 480 k-points, 240-point k-mesh for the optics, 115 bands, k·p interpolation between the k-points): 83 s on 4 vCPUs (AMD EPYC)."]}}